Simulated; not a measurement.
{"film": "Mo", "face": "Mo(110)", "precursor": "MoH2Cp2", "co_reactants": ["HCOOH"], "abbreviations": {"CpH": "cyclopentadiene, C5H6", "Cp": "cyclopentadienyl, C5H5"}, "about": "A calculated cycle of thermal atomic layer deposition (ALD), in growth on one face of the film itself, so it says nothing of nucleation on another material. Its values are calculated, and use a measurement only where they say so. The precursor and the process may never have been tried, and volatility wasn't calculated. * marks an adsorbed species, (g) a gas and (s) a solid. Formulas show which atoms are joined, and no multiple bonds.", "caveat": "In rev-vdW-DF2's tests of this slab with Cl, CO and an adatom, a finer k-mesh than the energies' moved an energy of adsorption by up to 0.03 eV (1.5%), a wider cell (where the site was the same) by 0.02 eV (0.8%), and more held layers by 0.02 eV (0.9%), where the percentages are of those energies' mean size. ", "series": ["Thermal ALD on Mo(110) with HCOOH, in which the metal's precursor changes", "Thermal ALD on Mo(110) from MoH2Cp2, in which the co-reactant changes", "Thermal ALD from MoH2Cp2 and HCOOH, in which the film or its face changes"], "conditions": "MoH2Cp2 at 10 Pa for 2 s, then HCOOH at 100 Pa for 10 s, each followed by 5 s in vacuum.", "method": {"slab": "The slab was cut from the crystal at rev-vdW-DF2's lattice (a = 3.149 Å), and is 6.7 Å thick, with its lowest 50% of atoms held.", "dft": "Plane-wave PAW DFT in our DFT code. Each adsorbed fragment and each step was calculated alone on a slab about 11 to 14 Å wide. Learned potentials proposed poses and paths, and rev-vdW-DF2 gave the structures and the adsorbates' harmonic vibrations. r²SCAN+rVV10, optB88-vdW and RPBE are single points on those. optB88-vdW is close kin to rev-vdW-DF2, so their agreement shows little. RPBE has no dispersion, and can leave a molecule unbound on those structures, which acts as a false barrier to its landing, so its kinetics means little for bulky precursors.", "network": "The steps were listed by rule: the loss of each ligand, the scissions of small fragments, chosen transfers of H and of ligands, and the ways to volatile products. A step outside that list may be faster. A metal complex or silane that any of our cycles doses is taken only in the pose in which it lands, even where a step makes it on the face. Some have a form that is lower by 0.2 to about 2 eV, so such a step can be far too slow. A larger ligand breaks down only by the one or two routes that a rough search with the learned potential PET-MAD found easiest, and takes H in one order. That choice matters: for one Ru precursor, adding other cycles' carbon fragments cut the growth 7 to 600 times, and the precursor's own deposition thousands of times.", "rates": "Harmonic transition-state theory, on the adsorbates' own modes less a saddle's lowest, with those under 50 cm⁻¹ raised to that, and ideal gases with their full entropy. There's no tunnelling, and equivalent paths count once. Diffusion and a molecule's landing in its adsorbed state are assumed to have no barrier. An atom joins or leaves a solid, with no barrier, as a bare adatom. On a flat face a lone one usually lies well above the solid, so the last ligand may leave more easily at a real step or island. A metal atom can also do so with one of the face's O, as at a kink, and in a further run with one halogen. Either can give etching, which may or may not be real. Where DFT's layers of a compound film's own elements, or of Al or Zn, gather into islands, atoms also pass straight between those and the solids, which can speed etching as well as growth, though a step's values are a lone adatom's. Other atoms first have to leave theirs.", "simulation": "Our own mean-field rate equations, with 15 sites a nm² and nothing fitted to measurements, ran from the clean face for up to 100 cycles. Residues can go on building up for thousands, so even a growth that isn't marked as still changing may later fall, or stop. By-products never return, one with a metal, Si or B but no C or H leaves no faster than its vapour pressure in that functional allows (where it isn't also a reactant, and the calculated solids and 100 Pa of O2 can make it up; RPBE's is often many powers of ten above the others', and can give false etching), and the face keeps its structure. In a cycle, residues stay on top and block the face, and a solid that their chemical potentials favour is only noted. The precursor was also run by itself, on the steps that all its cycles on this face share, and once more with its metal's carbides, nitrides, oxides and phosphides free to grow and one atomic layer of the film within reach. Any carbon of its own can also become graphite, with no barrier, in a third such run, and in no other. In those three its own O, and its N except on a nitride, are crowded as its other fragments are. No other solid has a surface of its own, so the model can miss the growth of an oxide that ends a real window. The cycles ended sooner only where they repeated exactly, or were very slow to integrate. Any others are marked as still changing if their deposit varied by over 5% plus 0.005 atoms a nm² in the last 30, unless they swing. A swing's mean can depend on the time steps. Bare foreign adatoms that are under 1e-20 a site name no solid, unless the face also holds islands of them, or bare carbon chains.", "crowding": "A fragment's binding weakens as in DFT's layers of it, or of one with the same two or more atoms other than H, and steeply beyond the densest, which a small cell can make too sharp for a large ligand. Any other, and NH3, is raised by the layer's spreading pressure times its van der Waals footprint, and if it's volatile by at most its binding. Any attraction in DFT's layers is left out, unless single atoms gather into islands. A gas with a calculated vapour pressure counts as volatile above 1e-4 Pa, a sharp switch that can itself start or stop the growth. Only this cycle's own layers lend their curves, so another cycle on this face may crowd the same fragment differently. A molecule that may lie on top of the layer takes almost no room, so one that evaporates slowly can pile up past a layer. A metal complex's saddle is raised as its reactants are, and any other by the mean of its two sides. There are no hydrogen bonds between unlike species, so NH3 and H2O are hindered too much. In 5678 of our rev-vdW-DF2 calculations of a fragment or a saddle in a layer of another, made after this rule was chosen, the mean rise was 0.52 eV, and 0.80 eV by this rule, whose mean error was 0.50 eV (77% of the rises' mean size). 40% of those layers were of O, CO, Cl or F, and 75% on pure metals. A full layer can jam, since a step's products need their whole size in it, which can give a false lack of growth. Growth can be very sensitive to those sizes: making one residue 7% smaller cut one cycle's a hundredfold, and giving fragments that differ only in H their own sizes, in place of one, moved some onsets by over 200 K, in several functionals alike. The model also assumes that H crowds only H, that bare metal atoms crowd only each other, that a co-reactant's own O, N, halogen, Si, B, Al or Zn species crowd only each other (but for O beside a halide or oxide precursor), and that all the rest crowd each other. In DFT's layers those groups do crowd each other. The assumption stands in for a real layer's defects and for reactions on top of it, so the groups' amounts can add up to more than a real face holds. One further run has a single group. Where a layer was calculated in two cells, and its lone fragment binds more strongly in the wider one than in the narrower, that gain is left out, as is any smaller repulsion."}, "checks_against_measurements": ["This model missed our pass mark against published processes (70% of each outcome right, and temperatures within 50 K, better than guessing their median and 75% in order). So did an earlier version, whose cases guided its changes. It ran at its own doses, on flat faces, and is fitted to no case, but wasn't built blind to any. Growth counted, self-limited or not, at any temperature that the paper tried, unless one foreign solid stayed favoured. The figures are rev-vdW-DF2's. Its new cases are too few for a pass. Of 6 processes that grew the metal, it grew it in 3, but all of those are just old cases with one more dose. In 6 that grew an oxide or a nitride, it grew no metal, but nothing else either. For 7 precursors, its temperatures of decomposition were a mean 219 K from the published ones (42% of the absolute temperature; +162 K with its sign), or 120 K (23%; +40 K) if their carbon can become graphite, against 85 K for guessing their median. Many of the published ones are only upper bounds, and one is disputed. On the old cases, which are no test of the changes, it grew the metal in 19 of the 24 that did (RPBE in 4, and rev-vdW-DF2 in 2 if every adsorbate crowds every other), and wrongly in 3 of the 11 that didn't. It was off by 78 K (16%; +58 K) in 18 lowest reported temperatures of growth, against 47 K for guessing, and by 267 K (50%; +255 K) in 8 of decomposition, or 126 K (24%; +37 K) with graphite, against 86 K. Temperatures outside 50 to 650 °C count as those ends, and without graphite 9 of the 15 precursors didn't decompose below 650 °C. Most of the processes that grew the metal burn the ligands of Ru, Rh or Ir, and none confirms the model's growth from a chloride, or of a silicide or an aluminide.", "Against the tabulated enthalpies of 26 whole reactions of 12 precursors (halides, carbonyls and RuO₄), for each molecule of precursor, the mean absolute error was 1.57 eV (47% of the mean size) in rev-vdW-DF2, 1.59 (47%) in r²SCAN+rVV10, 1.94 (57%) in optB88-vdW and 1.76 (52%) in RPBE. Every one was too far uphill in every method, so the methods' spread doesn't show this error. VASP repeated three of them in all but RPBE, and was a further 0.05 to 0.36 eV uphill (2% to 13% of the error). In rev-vdW-DF2, 93 differences between them of over 0.3 eV (5.1 on average) were 15% off, and 95% had the right sign. So rev-vdW-DF2 missed our pass mark (0.5 eV and 15%). For 3 that burn two precursors' ligands, the mean absolute error was 5.53 eV (8.9% of the mean size) in rev-vdW-DF2, 4.46 (7.1%) in r²SCAN+rVV10, 5.67 (9.1%) in optB88-vdW and 4.88 (7.8%) in RPBE. So rev-vdW-DF2 missed our pass mark (the same).", "Against 15 barriers of small molecules on Ru, Rh, Ir and NiAl, derived from measurements (three are those of functionals that match molecular beams, one of them RPBE), the mean absolute error was 0.41 eV (46% of the mean size) in rev-vdW-DF2, 0.50 (55%) in r²SCAN+rVV10, 0.35 (39%) in optB88-vdW and 0.16 (18%) in RPBE. On average rev-vdW-DF2 put the 7 from the gas 0.56 eV (77%) too low, the 5 splittings on the surface 0.29 eV (31%) too low and the 3 recombinations 0.28 eV (22%) too high. In rev-vdW-DF2, 29 differences between them of over 0.2 eV (0.87 on average) were 58% off, and 86% had the right sign. So rev-vdW-DF2 missed our pass mark (0.2 eV and 25%, with differences under 50% off and 85% right in sign). RPBE met it. Trends between faces are barely tested. No measured case had a halogen, a precursor or a large ligand, or was on Mo or a silicide.", "Against 9 binding energies of H, O and small molecules on Ru, Rh and Ir, derived from measurements, the mean absolute error was 0.33 eV (29% of the mean size) in rev-vdW-DF2, 0.49 (43%) in r²SCAN+rVV10, 0.33 (29%) in optB88-vdW and 0.29 (25%) in RPBE. In rev-vdW-DF2, all of them were too strong. RPBE's error is mostly that of NH₃ and two alkanes, which it binds too weakly or not at all. In rev-vdW-DF2, 7 differences between them of over 0.2 eV (0.61 on average) were 25% off, and 100% had the right sign. So rev-vdW-DF2 missed our pass mark (0.2 eV and 25%, with differences under 50% off and 85% right in sign). Trends between faces are barely tested. No measured case had a halogen, a precursor or a large ligand, or was on Mo or a compound."], "this_network": {"fragments": 73, "steps": {"with a saddle": 109, "with no saddle on their lowest proposed path": 1, "with an estimated top": 5}, "layers": 13}, "how_steps_are_given": "Each functional's list is the reaction energy and the barrier (electronic, in eV), and log10 of the rate constant per second at 200, 300 and 400 °C. All are for the bare face, and count from reactants that lie apart, so crowding changes them. A rate is the constant times each reactant's coverage, and a landing's is for one site at its dose's pressure. The bonds and the prefactor are rev-vdW-DF2's, and the prefactor goes with the electronic barrier at 300 °C. The lists of fastest steps rank only scissions, chosen transfers and desorption, and not additions or most other reverse steps, which may be faster.", "cycle": {"simulation": "rev-vdW-DF2's at 450 °C", "outcome": "self-limited growth, with solid C favoured", "its mean cycle's balance for each Mo atom, to two figures, without traces but with side reactions, which an endless supply of gas can make huge": "MoH2Cp2(g) + 1.1e+07 HCOOH(g) → Mo(s) + 1.1e+07 CO2(g) + 26 CO(g) + 1.1e+07 H2(g) + 2.1 H2O(g)", "route": "One closed route along that cycle's net flows, for one unit of Mo. Others run beside it, so its net reaction needn't be the balance.", "net": {"reaction": "MoH2Cp2(g) + 10 HCOOH(g) → Mo(s) + 20 CO(g) + 16 H2(g)", "electronic energy, and free energy at 200, 300 and 400 °C with each gas at 1 bar, in eV": {"rev-vdW-DF2": [23.57, 2.91, -0.56, -4.05], "r²SCAN+rVV10": [25.7, 5.05, 1.58, -1.92], "optB88-vdW": [21.8, 1.14, -2.33, -5.82], "RPBE": [19.89, -0.77, -4.24, -7.73]}, "agreement": "The functionals disagree on the sign at 300 °C, where they differ by up to 5.82 eV, or 267% of its mean size.", "by_other_methods": {"about": "Enthalpy at 298 K, partly from measurement. The gases and the solid's free atoms are in each method, in Gaussians, with rev-vdW-DF2's vibrations. The atoms condense by their elements' measured enthalpies of sublimation (CRC Handbook, 2000), and a compound forms from its elements in rev-vdW-DF2. It has no spin–orbit coupling, whose lowering of a heavy atom would put deposition further downhill. No rate or simulation uses it. Against the tabulated enthalpies of 12 reductions of gaseous halides and oxides by H₂, the mean absolute error was 0.46 eV (20% of the mean size) in ωB97M-V, 0.55 (23%) in ωB97M(2) and 0.35 (15%) in CCSD(T). So ωB97M-V missed our pass mark (0.5 eV and 15%). On the 26 reactions by which the slabs' methods were checked, the mean absolute error was 0.72 eV (21% of the mean size) in ωB97M-V, 0.85 (25%) in ωB97M(2) and 0.32 (9.4%) in CCSD(T). On the 3 that burn ligands, the mean absolute error was 1.68 eV (2.7% of the mean size) in ωB97M-V, 1.68 (2.7%) in ωB97M(2) and 0.32 (2.1%) in CCSD(T) (on the 1 that gave a value). No scored case had Rh or Ir.", "enthalpy_at_25_°C_eV": {"CCSD(T)": 12.96, "ωB97M-V": 14.19, "ωB97M(2)": 14.05}}}, "doses": [{"dose": "MoH2Cp2", "sum": "MoH2Cp2(g) → Mo(s) + 6 H2(g) + 4 C2* + 2 C*", "steps": [{"step": "MoH2Cp2(g) → MoH2Cp2*", "rev-vdW-DF2": [-4.62, 0.0, 3.7, 3.7, 3.7], "r²SCAN+rVV10": [-5.03, 0.0, 3.7, 3.7, 3.7], "optB88-vdW": [-4.42, 0.0, 3.7, 3.7, 3.7], "RPBE": [-2.34, 0.0, 3.7, 3.7, 3.7]}, {"step": "MoH2Cp2* → MoHCp2* + H*, with no saddle by assumption", "note": "Many starts of MoH2Cp2* fell apart as they relaxed on the learned potential PET-MAD, so the simulation lets it split and rejoin with no saddle, beside any path that has one. DFT didn't test that.", "reaction_energy_eV": {"rev-vdW-DF2": -0.2, "r²SCAN+rVV10": -0.22, "optB88-vdW": -0.19, "RPBE": -0.21}}, {"step": "MoHCp2* → MoCp2* + H*", "rev-vdW-DF2": [-0.12, 0.1, 12.2, 12.3, 12.4], "r²SCAN+rVV10": [-0.17, 0.11, 12.1, 12.2, 12.3], "optB88-vdW": [-0.11, 0.11, 12.1, 12.2, 12.4], "RPBE": [-0.11, 0.12, 11.9, 12.1, 12.2], "bonds_at_the_saddle": "Mo–H 2.58 Å", "log10_prefactor": 13.2}, {"step": "MoCp2* → Mo(Cp)* + (Cp)*", "rev-vdW-DF2": [-0.1, 0.43, 8.1, 9.0, 9.7], "r²SCAN+rVV10": [-0.09, 0.48, 7.5, 8.6, 9.3], "optB88-vdW": [-0.06, 0.29, 9.6, 10.3, 10.8], "RPBE": [0.15, 0.16, 11.0, 11.4, 11.8], "bonds_at_the_saddle": "Mo–C 3.42 Å", "log10_prefactor": 12.8}, {"step": "Mo(Cp)* → Mo* + (Cp)*", "rev-vdW-DF2": [-0.03, 0.15, 11.0, 11.3, 11.5], "r²SCAN+rVV10": [-0.05, 0.18, 10.7, 11.1, 11.3], "optB88-vdW": [-0.07, 0.11, 11.4, 11.7, 11.9], "RPBE": [-0.12, 0.11, 11.4, 11.6, 11.8], "bonds_at_the_saddle": "Mo–C 3.27 Å", "log10_prefactor": 12.6}, {"step": "(Cp)* → CHCHCHCHCH*", "times": "2", "rev-vdW-DF2": [-0.53, 0.63, 6.7, 7.8, 8.6], "r²SCAN+rVV10": [-0.61, 0.65, 6.6, 7.7, 8.5], "optB88-vdW": [-0.52, 0.66, 6.4, 7.6, 8.4], "RPBE": [-0.46, 0.69, 6.2, 7.4, 8.2], "bonds_at_the_saddle": "C–C 2.00 Å", "log10_prefactor": 13.4}, {"step": "CHCHCHCHCH* → CHCHCCHCH* + H*", "times": "2", "rev-vdW-DF2": [-0.44, 0.43, 10.5, 11.0, 11.4], "r²SCAN+rVV10": [-0.53, 0.4, 10.7, 11.2, 11.6], "optB88-vdW": [-0.42, 0.48, 9.9, 10.5, 11.0], "RPBE": [-0.38, 0.49, 9.8, 10.5, 10.9], "bonds_at_the_saddle": "C–H 1.54 Å", "log10_prefactor": 14.8}, {"step": "CHCHCCHCH* → CHCHCCH* + CH*", "times": "2", "rev-vdW-DF2": [-0.7, 0.56, 7.8, 8.7, 9.4], "r²SCAN+rVV10": [-0.83, 0.51, 8.3, 9.2, 9.8], "optB88-vdW": [-0.64, 0.67, 6.5, 7.7, 8.6], "RPBE": [-0.72, 0.61, 7.2, 8.2, 9.0], "bonds_at_the_saddle": "C–C 1.90 Å", "log10_prefactor": 13.6}, {"step": "CHCHCCH* → C2H2* + CHC*", "times": "2", "rev-vdW-DF2": [-0.95, 0.41, 8.9, 9.6, 10.1], "r²SCAN+rVV10": [-1.09, 0.4, 9.0, 9.7, 10.2], "optB88-vdW": [-0.95, 0.46, 8.4, 9.2, 9.8], "RPBE": [-0.97, 0.46, 8.4, 9.2, 9.8], "bonds_at_the_saddle": "C–C 1.85 Å", "log10_prefactor": 13.2}, {"step": "C2H2* → CHC* + H*", "times": "2", "rev-vdW-DF2": [-0.03, 1.07, 3.5, 5.3, 6.5], "r²SCAN+rVV10": [-0.08, 1.12, 3.0, 4.8, 6.1], "optB88-vdW": [-0.01, 1.1, 3.2, 5.0, 6.3], "RPBE": [0.01, 1.12, 3.0, 4.9, 6.2], "bonds_at_the_saddle": "C–H 1.69 Å", "log10_prefactor": 14.7}, {"step": "CHC* → C2* + H*", "times": "4", "rev-vdW-DF2": [-0.15, 1.0, 3.8, 5.5, 6.6], "r²SCAN+rVV10": [-0.21, 1.02, 3.6, 5.3, 6.5], "optB88-vdW": [-0.14, 1.05, 3.3, 5.1, 6.3], "RPBE": [-0.1, 1.05, 3.3, 5.0, 6.3], "bonds_at_the_saddle": "C–H 1.39 Å", "log10_prefactor": 14.3}, {"step": "CH* → C* + H*", "times": "2", "rev-vdW-DF2": [-0.01, 1.11, 2.3, 4.2, 5.5], "r²SCAN+rVV10": [-0.03, 1.18, 1.5, 3.5, 4.9], "optB88-vdW": [0.04, 1.17, 1.6, 3.6, 5.0], "RPBE": [0.16, 1.24, 0.9, 3.0, 4.5], "bonds_at_the_saddle": "C–H 1.53 Å", "log10_prefactor": 13.9}, {"step": "2 H* → H2*, with no saddle by assumption", "times": "6", "note": "Many starts of H2* fell apart as they relaxed on the learned potential PET-MAD, so the simulation lets it split and rejoin with no saddle, beside any path that has one. DFT didn't test that.", "reaction_energy_eV": {"rev-vdW-DF2": 1.01, "r²SCAN+rVV10": 1.13, "optB88-vdW": 0.99, "RPBE": 0.95}}, {"step": "H2* → H2(g)", "times": "6", "rev-vdW-DF2": [0.4, 0.4, 10.5, 11.1, 11.6], "r²SCAN+rVV10": [0.49, 0.49, 9.5, 10.3, 10.9], "optB88-vdW": [0.35, 0.35, 11.0, 11.6, 11.9], "RPBE": [0.21, 0.21, 12.6, 12.8, 13.0], "log10_prefactor": 14.7}, {"step": "Mo* → Mo(s)", "reaction_energy_eV": {"rev-vdW-DF2": -1.12, "r²SCAN+rVV10": -1.18, "optB88-vdW": -1.03, "RPBE": -0.99}}]}, {"dose": "HCOOH", "sum": "10 HCOOH(g) + 4 C2* + 2 C* → 20 CO(g) + 10 H2(g)", "steps": [{"step": "HCOOH(g) → HCOOH*", "times": "10", "rev-vdW-DF2": [-1.69, 0.0, 5.1, 5.0, 5.0], "r²SCAN+rVV10": [-1.93, 0.0, 5.1, 5.0, 5.0], "optB88-vdW": [-1.72, 0.0, 5.1, 5.0, 5.0], "RPBE": [-0.67, 0.0, 5.1, 5.0, 5.0]}, {"step": "HCOOH* → COOH* + H*", "times": "10", "rev-vdW-DF2": [-0.42, 0.42, 10.2, 10.8, 11.2], "r²SCAN+rVV10": [-0.53, 0.41, 10.3, 10.9, 11.3], "optB88-vdW": [-0.34, 0.49, 9.4, 10.1, 10.7], "RPBE": [-0.51, 0.29, 11.6, 12.0, 12.2], "bonds_at_the_saddle": "C–H 1.40 Å", "log10_prefactor": 14.5}, {"step": "COOH* → CO* + OH*", "times": "10", "rev-vdW-DF2": [-1.19, 0.37, 9.3, 10.0, 10.4], "r²SCAN+rVV10": [-1.26, 0.44, 8.6, 9.4, 9.9], "optB88-vdW": [-1.26, 0.32, 9.9, 10.4, 10.8], "RPBE": [-1.15, 0.38, 9.2, 9.8, 10.3], "bonds_at_the_saddle": "C–O 1.84 Å", "log10_prefactor": 13.2}, {"step": "OH* → H* + O*", "times": "10", "rev-vdW-DF2": [-1.12, 0.65, 8.0, 8.9, 9.6], "r²SCAN+rVV10": [-1.17, 0.69, 7.6, 8.6, 9.3], "optB88-vdW": [-1.12, 0.7, 7.4, 8.5, 9.2], "RPBE": [-1.11, 0.64, 8.1, 9.0, 9.7], "bonds_at_the_saddle": "O–H 1.16 Å", "log10_prefactor": 14.6}, {"step": "C2* + O* → CCO*", "times": "4", "rev-vdW-DF2": [2.17, 2.7, -15.2, -10.2, -6.7], "r²SCAN+rVV10": [2.36, 2.87, -17.0, -11.7, -8.0], "optB88-vdW": [2.22, 2.74, -15.7, -10.6, -7.0], "RPBE": [1.98, 2.7, -15.2, -10.2, -6.7], "bonds_at_the_saddle": "C–O 1.58 Å", "log10_prefactor": 13.5}, {"step": "CCO* → CO* + C*", "times": "4", "rev-vdW-DF2": [-0.3, 0.84, 4.9, 6.4, 7.5], "r²SCAN+rVV10": [-0.37, 0.89, 4.4, 6.1, 7.2], "optB88-vdW": [-0.3, 0.79, 5.4, 6.9, 7.9], "RPBE": [-0.23, 0.64, 7.0, 8.2, 9.1], "bonds_at_the_saddle": "C–C 1.78 Å", "log10_prefactor": 13.9}, {"step": "C* + O* → CO*", "times": "6", "rev-vdW-DF2": [1.73, 2.56, -13.8, -9.0, -5.7], "r²SCAN+rVV10": [1.88, 2.79, -16.1, -11.0, -7.4], "optB88-vdW": [1.71, 2.54, -13.5, -8.8, -5.5], "RPBE": [1.4, 2.42, -12.3, -7.8, -4.7], "bonds_at_the_saddle": "C–O 1.88 Å", "log10_prefactor": 13.5}, {"step": "CO* → CO(g)", "times": "20", "rev-vdW-DF2": [1.97, 1.97, -4.7, -1.1, 1.4], "r²SCAN+rVV10": [2.17, 2.17, -6.7, -2.8, -0.1], "optB88-vdW": [1.91, 1.91, -4.0, -0.5, 1.8], "RPBE": [1.45, 1.45, 0.9, 3.5, 5.3], "log10_prefactor": 16.2}, {"step": "2 H* → H2*, with no saddle by assumption", "times": "10", "values": "as above"}, {"step": "H2* → H2(g)", "times": "10", "values": "as above"}]}]}, "competing_reactions": {"fastest_steps_of_each_reactant_and_ligand": {"MoH2Cp2*": [{"step": "MoH2Cp2* → MoHCp2* + H*, with no saddle by assumption", "values": "as above"}, {"step": "MoH2Cp2* → MoHCp2* + H*", "rev-vdW-DF2": [-0.2, 0.12, 12.1, 12.3, 12.5], "r²SCAN+rVV10": [-0.22, 0.15, 11.9, 12.1, 12.3], "optB88-vdW": [-0.19, 0.13, 12.0, 12.2, 12.4], "RPBE": [-0.21, 0.16, 11.8, 12.0, 12.2], "bonds_at_the_saddle": "Mo–H 2.42 Å", "log10_prefactor": 13.4}, {"step": "MoH2Cp2* → MoH2(Cp)* + (Cp)*", "rev-vdW-DF2": [-0.31, 0.31, 9.9, 10.6, 11.0], "r²SCAN+rVV10": [-0.38, 0.3, 10.0, 10.6, 11.0], "optB88-vdW": [-0.39, 0.27, 10.4, 10.9, 11.3], "RPBE": [-0.68, 0.18, 11.3, 11.7, 12.0], "bonds_at_the_saddle": "Mo–C 3.00 Å", "log10_prefactor": 13.3}, {"step": "MoH2Cp2* → MoH2Cp2(g)", "rev-vdW-DF2": [4.62, 4.62, -32.6, -23.8, -17.7], "r²SCAN+rVV10": [5.03, 5.03, -36.9, -27.4, -20.7], "optB88-vdW": [4.42, 4.42, -30.4, -22.0, -16.2], "RPBE": [2.34, 2.34, -8.3, -3.8, -0.7], "log10_prefactor": 16.8}], "HCOOH*": [{"step": "HCOOH* → HCO* + OH*", "rev-vdW-DF2": [-1.5, 0.25, 11.0, 11.5, 11.7], "r²SCAN+rVV10": [-1.63, 0.28, 10.7, 11.2, 11.5], "optB88-vdW": [-1.49, 0.22, 11.3, 11.7, 12.0], "RPBE": [-1.39, 0.21, 11.4, 11.8, 12.0], "bonds_at_the_saddle": "C–O 1.89 Å", "log10_prefactor": 13.7}, {"step": "HCOOH* → COOH* + H*", "values": "as above"}, {"step": "HCOOH* → CHOH* + O*", "rev-vdW-DF2": [-1.13, 0.38, 9.3, 10.0, 10.5], "r²SCAN+rVV10": [-1.21, 0.4, 9.1, 9.8, 10.3], "optB88-vdW": [-1.1, 0.36, 9.5, 10.1, 10.6], "RPBE": [-1.12, 0.39, 9.2, 9.9, 10.4], "bonds_at_the_saddle": "O–C 1.92 Å", "log10_prefactor": 13.3}, {"step": "HCOOH* → HCOOH(g)", "rev-vdW-DF2": [1.69, 1.69, 0.1, 3.2, 5.3], "r²SCAN+rVV10": [1.93, 1.93, -2.5, 1.0, 3.5], "optB88-vdW": [1.72, 1.72, -0.2, 2.9, 5.0], "RPBE": [0.67, 0.67, 11.0, 12.1, 12.9], "log10_prefactor": 18.0}], "(Cp)*": [{"step": "(Cp)* → CHCHCHCHCH*", "values": "as above"}, {"step": "(Cp)* → cyclo[CCHCHCHCH]* + H*", "rev-vdW-DF2": [-0.31, 0.75, 6.2, 7.3, 8.2], "r²SCAN+rVV10": [-0.41, 0.75, 6.2, 7.4, 8.2], "optB88-vdW": [-0.29, 0.8, 5.7, 6.9, 7.8], "RPBE": [-0.27, 0.78, 5.9, 7.1, 8.0], "bonds_at_the_saddle": "C–H 1.51 Å", "log10_prefactor": 14.0}]}, "the_precursor_alone": {"about": "One dose and purge of the precursor on the clean face at 400 °C, in rev-vdW-DF2's simulation.", "gases_given_off_less_taken_up_per_nm2": {"H2(g)": 8.6, "MoH2Cp2(g)": -1.5, "C2H2(g)": 0.011, "CpH(g)": 0.0056}, "left_on_each_nm2": {"C2*": 6.4, "C*": 0.84, "CCHCHCC*": 0.23}, "one_of_its_routes": "MoH2Cp2(g) → Mo(s) + 6 H2(g) + 5 C2*", "steps": [{"step": "MoH2Cp2(g) → MoH2Cp2*", "values": "as above"}, {"step": "MoH2Cp2* → MoHCp2* + H*, with no saddle by assumption", "values": "as above"}, {"step": "MoHCp2* → MoCp2* + H*", "values": "as above"}, {"step": "MoCp2* → Mo(Cp)* + (Cp)*", "values": "as above"}, {"step": "Mo(Cp)* → Mo* + (Cp)*", "values": "as above"}, {"step": "(Cp)* → CHCHCHCHCH*", "times": "2", "values": "as above"}, {"step": "CHCHCHCHCH* → CHCHCCHCH* + H*", "times": "2", "values": "as above"}, {"step": "CHCHCCHCH* → CHCHCCH* + CH*", "times": "2", "values": "as above"}, {"step": "CHCHCCH* → C2H2* + CHC*", "times": "2", "values": "as above"}, {"step": "C2H2* → CHC* + H*", "times": "2", "values": "as above"}, {"step": "CHC* → C2* + H*", "times": "4", "values": "as above"}, {"step": "CH* → C* + H*", "times": "2", "values": "as above"}, {"step": "2 C* → C2*", "rev-vdW-DF2": [-0.13, 1.65, -4.3, -1.3, 0.9], "r²SCAN+rVV10": [-0.1, 1.72, -5.0, -1.9, 0.4], "optB88-vdW": [-0.21, 1.57, -3.5, -0.6, 1.4], "RPBE": [-0.35, 1.39, -1.5, 1.1, 2.8], "bonds_at_the_saddle": "C–C 2.06 Å", "log10_prefactor": 13.2}, {"step": "2 H* → H2*, with no saddle by assumption", "times": "6", "values": "as above"}, {"step": "H2* → H2(g)", "times": "6", "values": "as above"}, {"step": "Mo* → Mo(s)", "values": "as above"}]}, "by_thermodynamics": {"about": "Each reactant's most favourable overall reaction by itself or with the film, whatever its rate, among the calculated solids and this network's gases, by rev-vdW-DF2's free energy at 300 °C.", "MoH2Cp2": {"reaction": "19 Mo(s) + MoH2Cp2(g) → 10 Mo2C(s) + 6 H2(g)", "electronic energy, and free energy at 200, 300 and 400 °C with each gas at 1 bar, in eV": {"rev-vdW-DF2": [-7.08, -11.15, -11.71, -12.3], "r²SCAN+rVV10": [-6.01, -10.07, -10.64, -11.23], "optB88-vdW": [-6.64, -10.7, -11.27, -11.86], "RPBE": [-4.25, -8.32, -8.88, -9.47]}, "agreement": "The functionals agree on the sign at 300 °C, where they differ by up to 2.83 eV, or 27% of its mean size."}, "HCOOH": {"reaction": "3 Mo(s) + HCOOH(g) → Mo2C(s) + MoO2(s) + H2(g)", "electronic energy, and free energy at 200, 300 and 400 °C with each gas at 1 bar, in eV": {"rev-vdW-DF2": [-2.92, -2.76, -2.68, -2.61], "r²SCAN+rVV10": [-3.05, -2.89, -2.81, -2.74], "optB88-vdW": [-3.18, -3.03, -2.95, -2.87], "RPBE": [-1.71, -1.56, -1.48, -1.4]}, "agreement": "The functionals agree on the sign at 300 °C, where they differ by up to 1.47 eV, or 59% of its mean size."}}, "decomposition_in_the_gas": {"method": "Single points in Gaussian bases in our DFT code, on PBE0-D3(BJ) structures, for the single steps that a search with the learned potential OrbMol-v2 found likeliest. Saddles have transition-state theory's rates, and bonds that break without one a ceiling, from rejoining at every collision. The rates are for 10 Pa of the vapour in 100 Pa of N2, and are forward ones alone, so less is lost where the products rejoin. Surfaces, chains and routes of several steps aren't counted, and can be far faster. Against 5 measured rates of silanes' and aluminium alkyls' eliminations at high pressure, the rates were off by a mean factor of 18.1 in ωB97M-V, 19.8 in PBE0-D3(BJ) and 86.0 in r²SCAN-D4. As free-energy barriers, in ωB97M-V, 8 differences between them of over 0.2 eV (0.68 on average) were 29% off, and 100% had the right sign. So ωB97M-V missed our pass mark (tenfold, with differences under 50% off and 85% right in sign). No transition metal's rate was checked, nor the slowing at low pressure. These rates aren't in the simulation.", "MoH2Cp2": {"fastest_at_400_°C": "MoH2Cp2 → MoCp2 + H2", "doubts": ["Some of these results are doubtful; see the notes after them."], "log10 of a ceiling on the calculated channels' forward rate per second at 200, 300 and 400 °C": {"ωB97M-V": [-1.3, 1.6, 3.7], "PBE0-D3(BJ)": [-1.9, 1.2, 3.3], "r²SCAN-D4": [-2.4, 0.8, 3.0], "ωB97M(2)": [-4.0, -0.6, 1.8]}, "notes_on_the_results": {"doubts": ["The fastest channel, MoH2Cp2 → MoCp2 + H2, needs a change of spin, so its real rate may be lower by many powers of ten.", "CCSD(T)'s barrier of MoH2Cp2 → MoCp2 + H2 isn't given, as its restricted orbitals can't hold opposed spins."]}}, "HCOOH": {"fastest_at_400_°C": "HCOOH → H2O + CO", "log10 of the calculated channels' forward rate per second at 200, 300 and 400 °C": {"ωB97M-V": [-18.4, -13.1, -9.4], "PBE0-D3(BJ)": [-18.0, -12.8, -9.1], "r²SCAN-D4": [-16.7, -11.7, -8.2], "ωB97M(2)": [-18.3, -13.0, -9.3], "CCSD(T)": [-18.4, -13.1, -9.3]}}}}, "simulated_growth": {"about": "Simulated every 25 °C. Growth is the metal's atoms a nm² in the last cycle, and counts from 0.15. It's unlimited, as in chemical vapour deposition, if it's over 30 or if a dose of the precursor by itself still deposits over a quarter as much after 200 to 1,900 s of it, on the shared steps, which lack any traps or routes that this cycle's add. That deposit may then still be changing, by tenfold or more. What one reactant deposits otherwise is named at about that share, and etching is a net loss of the metal. Such rates assume an endless supply of gas. Self-limited growth needn't be saturated, since the cycle may clear the residues that stop a reactant by itself. A window is where growth is self-limited, the metal's share of the deposit is within 9 at.% of the film's, the precursor doesn't go on depositing with its residues, and no foreign solid is named. One is named only if it's favoured at the end of every dose (in unlimited growth, of the precursor's), among the elements and the incomplete set of compounds, nearly all binary, that were calculated. The face also has to hold over one atom a nm² of each of its foreign elements, even if only in whole ligands, so a solid may be favoured within a window too. Of several, the one that gains most for each of its atoms is named, though another may be more stable. Where the cycles swing, and no solid passes that test in all of them, one that passes it in over half of them is named. All four functionals put every checked deposition from a halide, a carbonyl or RuO4 too far uphill, by about half of its enthalpy's mean size, so a lack of growth, or etching, may be false even where they agree.", "doubt": "As the precursor lands, a ligand already lets go of much of its hold on the metal, so its binding includes that, and its first barriers aren't those of the whole molecule. Whether a search finds such a form is partly chance, and can make similar precursors' binding differ by over 2 eV. The precursor's carbon has no sink in the model's main runs, so any that stays shuts the face, and limits the growth by assumption. A lack of deposition by the precursor alone, or a window's upper end, is therefore no sign that it's stable. In the other limit, if its carbon can also become graphite with no barrier, which may be too easy, the precursor alone first goes on depositing at 75 °C in rev-vdW-DF2. Only bare C atoms and chains become graphite, so any other fragments can jam the face, and delay that by over 100 K.", "rev-vdW-DF2": {"outcomes": {"50 to 425 °C": "no growth of Mo, with solid C favoured", "450 °C": "self-limited growth, with solid C favoured", "475 to 650 °C": "self-limited growth"}, "°C": [100, 150, 200, 250, 300, 350, 400], "Mo in a cycle": [0, 0, 0, 0, 0, 0, 0], "Mo from the precursor alone, with no sink for its carbon": [0, 0, 0, 0, 0, 0, 0], "Mo from the precursor alone, if its residues can form solids, and its carbon graphite, with no barrier": [0.98, 12, 17, 18, 100, 930, 130000], "where_the_layer_swings_from_cycle_to_cycle_so_that_the_last_ones'_mean_is_given": "450 °C", "C left in broken ligands by its first dose": [17, 16, 16, 16, 15, 15, 15], "at_400_°C_where_the_cycles_give_no_growth": {"left_on_each_nm2": {"C2*": 6.7, "O*": 1.0, "C*": 0.85}}}, "r²SCAN+rVV10": {"outcomes": {"50 to 450 °C": "no growth of Mo, with solid C favoured", "475 to 500 °C": "self-limited growth, with solid C favoured", "525 to 650 °C": "self-limited growth"}, "°C": [100, 150, 200, 250, 300, 350, 400], "Mo in a cycle": [0, 0, 0, 0, 0, 0, 0], "Mo from the precursor alone, with no sink for its carbon": [0, 0, 0, 0, 0, 0, 0], "Mo from the precursor alone, if its residues can form solids, and its carbon graphite, with no barrier": [0.37, 4.4, 26, 17, 61, 510, 130000], "where_the_layer_swings_from_cycle_to_cycle_so_that_the_last_ones'_mean_is_given": "450 to 500 °C", "C left in broken ligands by its first dose": [17, 17, 16, 16, 16, 15, 15], "at_400_°C_where_the_cycles_give_no_growth": {"left_on_each_nm2": {"O*": 14, "C2*": 6.7, "C*": 0.43, "CCHCHCC*": 0.2}}}, "optB88-vdW": {"outcomes": {"50 to 475 °C": "no growth of Mo, with solid C favoured", "500 to 650 °C": "self-limited growth"}, "°C": [100, 150, 200, 250, 300, 350, 400], "Mo in a cycle": [0, 0, 0, 0, 0, 0, 0], "Mo from the precursor alone, with no sink for its carbon": [0, 0, 0, 0, 0, 0, 0], "Mo from the precursor alone, if its residues can form solids, and its carbon graphite, with no barrier": [0.056, 0, 16, 14, 26, 180, 1400], "C left in broken ligands by its first dose": [17, 16, 16, 16, 16, 15, 15], "at_400_°C_where_the_cycles_give_no_growth": {"left_on_each_nm2": {"C2*": 6.0, "O*": 3.3, "C*": 1.1, "CCHCHCC*": 0.38}}}, "RPBE": {"outcomes": {"50 to 350 °C": "no growth of Mo, with solid C favoured", "375 °C": "self-limited growth, with solid Mo2C favoured", "400 to 650 °C": "self-limited growth"}, "°C": [100, 150, 200, 250, 300, 350, 400], "Mo in a cycle": [0, 0, 0, 0, 0.0079, 0.067, 1.2], "Mo from the precursor alone, with no sink for its carbon": [0, 0, 0, 0, 0, 0, 0], "Mo from the precursor alone, if its residues can form solids, and its carbon graphite, with no barrier": [0.16, 6.5, 11, 120, 1600, 17000, 130000], "C left in broken ligands by its first dose": [14, 14, 13, 13, 13, 12, 12], "at_350_°C_where_the_cycles_give_no_growth": {"left_on_each_nm2": {"O*": 14, "C2*": 5.4, "C*": 0.83}, "most_limiting_step": "COOH* → CO* + OH*, in the dose and purge of HCOOH. Its barrier on the bare face is 0.38 eV. Made ten times faster both ways, it raises the growth a few cycles later from 0.067 to 0.44, the most of 37 tried that pile up no residue. Over the last 20 of 200 more cycles the mean growth is 0.44 with that haste, and 0.067 without."}}, "rev-vdW-DF2, if every adsorbate crowds every other": {"50 to 425 °C": "no growth of Mo, with solid C favoured", "450 to 650 °C": "no growth of Mo, with solid MoO2 favoured"}}, "one_simulated_cycle": {"about": "The mean of the last 25 of the 100 cycles, which swing, of rev-vdW-DF2's simulation at 450 °C, on each nm². Only the largest amounts are given.", "doses": [{"dose": "MoH2Cp2", "gases_given_off_less_taken_up": {"H2(g)": 2.4, "MoH2Cp2(g)": -0.41, "CO(g)": 0.068, "C2H2(g)": 0.009}, "left_after_its_purge": {"O*": 10, "C2*": 6.6, "C*": 1.0}}, {"dose": "HCOOH", "gases_given_off_less_taken_up": {"HCOOH(g)": -4400000, "H2(g)": 4400000, "CO2(g)": 4400000, "CO(g)": 10, "H2O(g)": 0.87, "C2H2(g)": 0.0087}, "left_after_its_purge": {"O*": 11, "C2*": 4.5, "C*": 0.69}}]}, "simulated_window_up_to_400_°C": {"rev-vdW-DF2": "none", "r²SCAN+rVV10": "none", "optB88-vdW": "none", "RPBE": "400 °C", "agreement": "The functionals disagree on whether there is one.", "rev-vdW-DF2, if every adsorbate crowds every other": "none", "what the precursor's own deposition leaves of each window if its carbon can also become graphite with no barrier": {"RPBE": "none"}, "self-limited growth, without the window's other conditions": {"rev-vdW-DF2": "none", "r²SCAN+rVV10": "none", "optB88-vdW": "none", "RPBE": "375 to 400 °C"}}}